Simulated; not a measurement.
{"formula": "La6WO12", "space_group": "R-3", "property": "elastic stiffness", "method": {"name": "r²SCAN, from the stresses under strains of about 1% with the atoms relaxed, at 0 K", "program": "dft", "known_error": "In our tests of r²SCAN on semiconductors and insulators without moments, the bulk modulus was typically 6% from the measured one (167 crystals), and the shear modulus 4%, mostly too high (57)."}, "notes": ["The constants are the independent ones, in Voigt's notation, with x along a and y in the plane of a and b.", "The first three moduli are a polycrystal's, as Hill's means of Reuss's and Voigt's bounds, and they give the sound speeds and the Debye temperature. The hydrostatic bulk modulus is a single crystal's, in the limit of zero pressure. The minimum conductivity is Cahill's estimate of what vibrations alone would carry in the same solid fully disordered, at high temperature, and isn't the crystal's.", "An elastically stable crystal can still have unstable vibrations.", "The values leave out spin–orbit coupling.", "The remaining notes are on the crystal's structure and ground state.", "In a wide-gap oxide of Ti, V, Nb, Ta, Mo or W, the gap in r²SCAN is typically 0 to 15% below the measured edge of absorption, by our tests."], "structure": {"cell": {"a": 10.306, "c": 9.936}, "sites": [["La", "18f", 0.0477, 0.2561, 0.6487], ["W", "3a", 0, 0, 0], ["O", "18f", 0.0372, 0.2276, 0.4045], ["O", "18f", 0.0399, 0.175, 0.8937]], "relaxed_in": "r²SCAN", "starting_structure": "a calculated one from the Alexandria database"}, "values": {"bulk_modulus_GPa": 131, "shear_modulus_GPa": 54.3, "young_modulus_GPa": 143, "poisson_ratio": 0.32, "elastically_stable": true, "elastic_constants_GPa": {"C11": 204, "C12": 105, "C13": 87.2, "C33": 215, "C44": 54.5, "C14": -0.2, "C15": -1.6}, "density_g_per_cm3": 6.59, "hydrostatic_bulk_modulus_GPa": 131, "bulk_modulus_bounds_GPa": [131, 131], "shear_modulus_bounds_GPa": [54.0, 54.6], "universal_anisotropy_index": 0.06, "bulk_over_shear_modulus": 2.42, "young_moduli_along_x_y_z_GPa": [140, 140, 166], "linear_compressibilities_along_x_y_z_per_TPa": [2.49, 2.49, 2.63], "longitudinal_sound_speed_km_per_s": 5.56, "transverse_sound_speed_km_per_s": 2.87, "mean_sound_speed_km_per_s": 3.21, "debye_temperature_K": 380, "minimum_lattice_thermal_conductivity_W_per_m_K": 0.99}, "ground_state": {"method": "r²SCAN", "program": "dft", "energy_above_hull_meV_per_atom": 0, "magnetic_order": "none"}, "run_times": {"this_property": ["r²SCAN relaxation in a fixed cell for the elastic constants, 5 runs (19 atoms, 81 k-points): from 13 s (3 steps) to 77 s (6 steps) on 16 vCPUs, summing to 4.8 min."]}}